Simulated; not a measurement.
{"material": "amorphous SiO₂/largely crystalline HfO₂ with an oxide layer of 50% Sc and 50% Ta, at 10.9×10¹⁴ cations/cm²", "family": "thinner and thicker dipole layers between amorphous silica and largely crystalline hafnia", "design": {"dopant": "Ta", "codopant": "Sc", "share": 50, "cations": 12}, "added_cations_1e14_per_cm2": {"Sc": 5.44, "Ta": 5.44}, "method": "Learned potentials made this structure. NEP89 quenched the two films, and PET-MAD relaxed them, and then, with every mass set to 25 u, melted the middle of the stack at 5000 K, held it at 3200 K for 4.5 ps, cooled it to 1400 K in 9 ps and then to 100 K, and relaxed it. r²SCAN at 500 eV (PAW, Γ point, dipole correction) then relaxed it for up to 12 steps, towards 0.12 eV/Å. Atoms tagged 0 stayed where the potentials put them, and those tagged 2 moved as one body. The undoped stacks' and crystalline oxides' values were calculated beforehand in the DFT code, with the same PAW files. A threshold shift is the vacuum step of a blank, which is the same stack with a layer of HfO₂, less this stack's. The blank's layer has as many cations as this one. What HSE06 adds to the blank is taken from a blank with eight. No cell was tested for whether bonds still join the silica to the hafnia.", "check_against_measurements": "At this dose the method failed its check. With La, Al and Y, mean shifts from the blank were 0.37 V off, where predicting no shift gives 0.29, though the three came out in the measured order. From the stack with no layer, which wasn't the check's zero, they were 0.20 V off. The measured values were interpolated or scaled from other doses, and the other elements and quantities are unchecked at this one. Measured with Sc alone, in other stacks: −0.05 V for a whole film of its oxide, with fixed charge taken out (Adachi et al., ECS Transactions 11(4), 157, 2007). Measured with Ta alone, in other stacks: about +0.1 V from a cap of unknown dose (Sato et al., VLSI Symposium 2008).", "limits": "There is no silicon channel, gate metal or fixed charge, and the layer was put at the interface by hand. The potentials have no explicit long-range electrostatics. PET-MAD's energies favour large dipoles more than r²SCAN's do, so it probably exaggerates differences between layers. The slab's free faces can set its gap. The melt's height is fixed by an assumed volume for each oxide, which the added thickness mostly repeats.", "note": "This is one small glass. Its step scatters from glass to glass by 0.6 to 1.2 V, depending on the layer, so only the mean of many is a prediction. A state's shares are as the DFT code divides it among the atoms, and another division would give other shares.", "zero_of_the_shifts": "The blank only adds HfO₂ to HfO₂, which should shift nothing, yet its vacuum step lies 0.41 ± 0.05 V from that of the stack with no layer, for an unknown cause. So the zero of these shifts is unsure by about that much, and those from the blank were mostly more negative than the measured ones. This layer's mean shift is negative from the blank and positive from the stack with no layer, so the calculation doesn't show which way it moves a threshold.", "threshold_shift_of_all_cells_V": {"mean": -0.111, "standard_error": 0.075, "cells": 128, "mean_from_the_stack_with_no_layer": 0.299}, "r2SCAN": {"vacuum_step_hafnia_less_silica_eV": -1.319, "slab_gap_eV": 3.455, "highest_filled_state_shares": {"Si": 0.0, "O": 0.94, "Hf": 0.06, "Sc": 0.0, "Ta": 0.0}, "lowest_empty_state_shares": {"Si": 0.0, "O": 0.37, "Hf": 0.45, "Sc": 0.03, "Ta": 0.15}, "threshold_shift_V": 0.677, "largest_force_left_eV_per_angstrom": 0.071, "dopants": {"Sc": {"effective_coordination_number": 4.35, "oxygen_bond_angstrom": 2.033, "share_of_its_oxygens_on_Si": 0.3, "share_of_its_oxygens_on_Hf": 0.22}, "Ta": {"effective_coordination_number": 4.72, "oxygen_bond_angstrom": 1.922, "share_of_its_oxygens_on_Si": 0.08, "share_of_its_oxygens_on_Hf": 0.52}}, "Si_O_Si_bridges": 44, "oxygens_on_one_Si": 8, "O_O_bonds": 0}, "structure_from_the_learned_potentials": {"cell_angstrom": [10.5, 10.5, 31.0], "elements": "Si Si O O Si O Si O Si Si O O O O O O Si O O Si O O Si O O O O O Si O O O O Si O O Si Si O O Si O Si Si O O Si Si O O O O O O Si O O O O O O O Si O O Si O Si Si O O Si O O O O O O Hf O Hf O O O Hf O O O O O O O Hf O O Hf O O O Hf O Hf Hf Hf Hf O Hf O Hf Hf O Hf O O O O O Hf O O Hf Hf O O Hf Hf O O O O O O O O O Hf Hf O O O Hf O Hf Hf O O O O O Sc O Sc O O O O Sc O O Ta Ta Ta Sc Ta Sc Sc O Ta O Ta O O O O O O O O O O", "tags": "010100001110000111011110010011111110011000011100010101100011100111101110222111122111211111221222111121221221211221212112212121111211122211211112111111111111111111111111111111111111", "positions_angstrom": [[4.026, 0.804, 6.185], [9.026, 4.139, 10.705], [7.85, 9.579, 5.339], [6.974, 7.202, 10.142], [6.425, 9.243, 6.097], [7.815, 1.216, 8.553], [9.622, 6.257, 6.014], [5.628, 2.714, 8.832], [3.615, 8.649, 9.727], [2.805, 2.532, 10.734], [1.174, 6.065, 11.876], [0.784, 2.546, 5.494], [5.471, 4.987, 5.545], [0.204, 5.222, 5.314], [9.85, 6.064, 7.633], [4.68, 7.717, 8.832], [7.03, 2.237, 9.512], [1.944, 1.726, 9.61], [6.724, 6.075, 7.606], [5.951, 6.645, 9.003], [10.275, 4.525, 9.774], [5.543, 3.185, 12.679], [9.694, 2.431, 13.221], [9.876, 7.841, 5.667], [8.093, 5.905, 5.505], [4.523, 9.599, 10.681], [2.8, 4.302, 5.433], [1.184, 4.244, 7.507], [7.573, 6.81, 11.625], [6.745, 1.55, 10.953], [1.553, 6.256, 9.157], [3.393, 3.89, 10.058], [0.512, 1.461, 13.445], [4.688, 4.03, 9.104], [5.456, 5.284, 9.736], [3.598, 0.368, 7.718], [8.024, 10.09, 8.462], [1.372, 7.006, 10.598], [2.833, 7.683, 10.77], [4.524, 2.376, 6.029], [1.084, 0.961, 5.797], [5.212, 10.276, 5.713], [9.383, 9.387, 5.909], [9.489, 8.945, 11.02], [9.461, 2.951, 11.719], [4.152, 1.678, 10.973], [1.238, 4.073, 5.895], [2.177, 0.593, 8.507], [4.113, 4.438, 7.686], [10.134, 2.742, 19.046], [6.049, 7.687, 5.698], [2.347, 9.566, 9.179], [2.629, 0.649, 5.316], [8.478, 9.6, 9.93], [5.474, 1.789, 11.93], [6.734, 9.429, 7.699], [9.28, 9.691, 7.514], [1.032, 0.646, 7.385], [7.91, 3.564, 9.699], [2.08, 3.038, 12.043], [0.107, 7.993, 10.358], [10.432, 10.447, 5.216], [4.257, 4.004, 6.128], [4.182, 8.728, 13.079], [8.385, 5.388, 11.516], [0.969, 10.475, 12.898], [10.295, 10.089, 11.842], [0.467, 5.274, 8.527], [4.025, 10.061, 12.159], [8.568, 8.034, 11.998], [2.459, 0.033, 12.211], [6.55, 6.152, 6.012], [5.439, 9.754, 24.972], [7.904, 8.335, 23.63], [2.889, 9.878, 25.086], [6.793, 6.712, 21.28], [9.003, 8.025, 19.68], [0.146, 8.173, 23.065], [1.974, 3.182, 19.644], [10.412, 9.906, 25.129], [9.74, 1.331, 24.776], [1.316, 6.701, 21.288], [5.851, 5.11, 19.167], [6.292, 3.084, 20.84], [9.507, 4.669, 24.643], [2.211, 4.615, 14.645], [8.275, 9.17, 17.188], [0.245, 4.79, 23.125], [0.936, 5.007, 19.161], [0.157, 1.088, 23.058], [3.0, 6.535, 25.013], [7.928, 4.483, 23.459], [5.177, 1.272, 20.725], [0.504, 2.994, 24.922], [8.373, 6.361, 25.104], [6.66, 9.939, 23.403], [6.744, 1.11, 19.182], [4.038, 10.008, 21.139], [5.347, 4.933, 22.956], [2.522, 6.52, 19.656], [5.468, 1.279, 23.167], [5.164, 8.211, 20.861], [4.144, 8.218, 24.524], [1.833, 2.99, 23.397], [10.134, 8.437, 17.741], [2.656, 8.244, 23.11], [1.545, 9.941, 23.479], [6.533, 6.59, 12.859], [4.195, 1.031, 24.777], [10.436, 1.123, 20.998], [3.199, 0.661, 15.796], [9.566, 8.01, 24.681], [0.313, 6.421, 24.985], [5.377, 8.25, 22.889], [2.734, 4.783, 23.169], [1.114, 8.245, 19.219], [5.721, 1.722, 25.784], [4.856, 4.535, 20.986], [1.479, 1.106, 19.542], [8.591, 2.941, 25.485], [6.87, 6.31, 23.586], [0.031, 8.282, 20.996], [7.979, 0.851, 24.055], [1.086, 2.836, 21.401], [4.263, 4.918, 24.678], [7.472, 6.492, 19.374], [6.595, 1.533, 16.141], [6.515, 10.097, 21.356], [8.312, 3.51, 17.488], [3.42, 2.995, 24.847], [6.227, 8.155, 15.1], [4.064, 6.507, 21.04], [3.33, 4.642, 19.612], [5.492, 6.747, 24.96], [2.674, 1.126, 23.255], [1.627, 6.445, 23.415], [7.831, 2.87, 19.55], [6.528, 8.512, 19.275], [5.952, 4.274, 25.464], [1.333, 9.866, 21.318], [2.742, 9.962, 19.659], [9.253, 9.857, 21.407], [7.912, 9.993, 19.859], [6.781, 2.788, 24.545], [3.24, 6.01, 17.524], [9.667, 0.128, 18.927], [0.409, 4.691, 16.528], [4.183, 5.818, 13.11], [9.901, 1.784, 16.25], [4.666, 1.223, 16.947], [4.024, 0.919, 18.999], [2.245, 9.444, 15.652], [5.15, 0.511, 12.873], [10.037, 3.626, 14.251], [3.265, 7.618, 15.271], [9.184, 6.45, 17.821], [6.026, 4.744, 13.671], [1.066, 10.048, 17.291], [3.688, 8.215, 19.289], [0.359, 1.272, 17.76], [4.738, 7.323, 14.121], [9.853, 4.707, 18.077], [2.46, 4.864, 12.661], [8.007, 2.526, 15.623], [1.094, 3.137, 15.32], [1.932, 6.121, 15.952], [8.591, 1.759, 20.947], [6.516, 8.547, 16.895], [1.741, 2.552, 17.489], [4.948, 5.197, 17.306], [1.064, 9.511, 14.158], [3.763, 2.738, 21.038], [5.178, 9.727, 17.146], [6.412, 6.715, 17.486], [4.744, 3.401, 17.183], [0.756, 7.646, 16.367], [8.388, 1.72, 13.893], [5.157, 5.63, 15.455], [8.557, 4.821, 19.757], [7.31, 4.083, 14.984]]}, "structure_after_r2SCAN": {"cell_angstrom": [10.5, 10.5, 31.0], "elements": "Si Si O O Si O Si O Si Si O O O O O O Si O O Si O O Si O O O O O Si O O O O Si O O Si Si O O Si O Si Si O O Si Si O O O O O O Si O O O O O O O Si O O Si O Si Si O O Si O O O O O O Hf O Hf O O O Hf O O O O O O O Hf O O Hf O O O Hf O Hf Hf Hf Hf O Hf O Hf Hf O Hf O O O O O Hf O O Hf Hf O O Hf Hf O O O O O O O O O Hf Hf O O O Hf O Hf Hf O O O O O Sc O Sc O O O O Sc O O Ta Ta Ta Sc Ta Sc Sc O Ta O Ta O O O O O O O O O O", "tags": "010100001110000111011110010011111110011000011100010101100011100111101110222111122111211111221222111121221221211221212112212121111211122211211112111111111111111111111111111111111111", "positions_angstrom": [[4.026, 0.804, 6.185], [9.036, 4.118, 10.724], [7.85, 9.579, 5.339], [6.978, 7.165, 10.155], [6.425, 9.243, 6.097], [7.815, 1.216, 8.553], [9.622, 6.257, 6.014], [5.628, 2.714, 8.832], [3.603, 8.625, 9.757], [2.794, 2.504, 10.714], [1.174, 6.009, 11.891], [0.784, 2.546, 5.494], [5.471, 4.987, 5.545], [0.204, 5.222, 5.314], [9.85, 6.064, 7.633], [4.672, 7.7, 8.86], [7.015, 2.215, 9.522], [1.914, 1.732, 9.591], [6.724, 6.075, 7.606], [5.95, 6.63, 9.011], [10.266, 4.502, 9.766], [5.507, 3.122, 12.633], [9.642, 2.348, 13.243], [9.876, 7.841, 5.667], [8.093, 5.905, 5.505], [4.512, 9.528, 10.755], [2.8, 4.302, 5.433], [1.184, 4.244, 7.507], [7.564, 6.775, 11.642], [6.709, 1.477, 10.934], [1.544, 6.251, 9.174], [3.394, 3.868, 10.068], [0.49, 1.404, 13.481], [4.682, 4.022, 9.104], [5.454, 5.269, 9.739], [3.598, 0.368, 7.718], [8.024, 10.09, 8.462], [1.353, 6.974, 10.627], [2.803, 7.67, 10.799], [4.524, 2.376, 6.029], [1.084, 0.961, 5.797], [5.212, 10.276, 5.713], [9.383, 9.387, 5.909], [9.455, 8.922, 11.036], [9.467, 2.939, 11.759], [4.116, 1.618, 10.942], [1.238, 4.073, 5.895], [2.177, 0.593, 8.507], [4.113, 4.438, 7.686], [10.071, 2.489, 19.059], [6.049, 7.687, 5.698], [2.364, 9.574, 9.202], [2.629, 0.649, 5.316], [8.468, 9.579, 9.928], [5.431, 1.714, 11.902], [6.734, 9.429, 7.699], [9.28, 9.691, 7.514], [1.032, 0.646, 7.385], [7.893, 3.534, 9.757], [2.05, 2.969, 12.026], [0.082, 7.955, 10.407], [10.432, 10.447, 5.216], [4.257, 4.004, 6.128], [4.144, 8.656, 13.172], [8.409, 5.371, 11.539], [0.932, 10.408, 12.921], [10.263, 10.081, 11.842], [0.467, 5.274, 8.527], [3.992, 9.972, 12.227], [8.53, 8.022, 12.023], [2.435, -0.038, 12.271], [6.55, 6.152, 6.012], [5.39, 9.473, 25.003], [7.855, 8.054, 23.66], [2.84, 9.596, 25.116], [6.747, 6.444, 21.308], [8.943, 7.76, 19.734], [0.089, 7.887, 23.091], [1.952, 2.893, 19.663], [10.363, 9.624, 25.159], [9.691, 1.05, 24.806], [1.272, 6.436, 21.312], [5.782, 4.885, 19.183], [6.251, 2.836, 20.84], [9.458, 4.387, 24.673], [2.158, 4.408, 14.647], [8.239, 8.93, 17.244], [0.194, 4.505, 23.153], [0.9, 4.718, 19.202], [0.113, 0.816, 23.094], [2.951, 6.254, 25.044], [7.879, 4.202, 23.489], [5.148, 1.013, 20.755], [0.455, 2.713, 24.952], [8.324, 6.08, 25.134], [6.611, 9.658, 23.433], [6.723, 0.842, 19.229], [4.002, 9.757, 21.162], [5.306, 4.646, 22.988], [2.479, 6.242, 19.7], [5.419, 0.998, 23.197], [5.115, 7.938, 20.889], [4.094, 7.936, 24.554], [1.784, 2.709, 23.427], [10.096, 8.158, 17.757], [2.607, 7.963, 23.14], [1.496, 9.66, 23.51], [6.51, 6.514, 12.861], [4.146, 0.75, 24.807], [10.391, 0.86, 21.024], [3.166, 0.387, 15.864], [9.516, 7.729, 24.711], [0.264, 6.139, 25.015], [5.319, 7.982, 22.918], [2.685, 4.501, 23.199], [1.059, 7.993, 19.233], [5.672, 1.44, 25.815], [4.812, 4.269, 21.017], [1.421, 0.827, 19.541], [8.542, 2.659, 25.515], [6.82, 6.028, 23.616], [-0.01, 8.017, 21.022], [7.93, 0.57, 24.085], [1.067, 2.55, 21.416], [4.214, 4.637, 24.708], [7.433, 6.21, 19.395], [6.586, 1.264, 16.153], [6.476, 9.81, 21.385], [8.271, 3.279, 17.495], [3.371, 2.714, 24.877], [6.172, 7.97, 15.165], [4.017, 6.239, 21.081], [3.278, 4.37, 19.664], [5.443, 6.466, 24.99], [2.624, 0.845, 23.285], [1.578, 6.164, 23.446], [7.812, 2.596, 19.591], [6.468, 8.234, 19.29], [5.903, 3.992, 25.494], [1.298, 9.598, 21.347], [2.709, 9.71, 19.692], [9.218, 9.597, 21.44], [7.876, 9.708, 19.894], [6.732, 2.507, 24.575], [3.227, 5.756, 17.559], [9.605, -0.088, 18.983], [0.401, 4.482, 16.576], [4.162, 5.704, 13.113], [9.828, 1.551, 16.256], [4.641, 0.977, 16.976], [3.974, 0.703, 19.039], [2.155, 9.219, 15.655], [5.104, 0.468, 12.888], [9.931, 3.491, 14.348], [3.201, 7.421, 15.29], [9.165, 6.195, 17.87], [6.012, 4.641, 13.662], [0.942, 9.8, 17.266], [3.63, 7.953, 19.343], [0.279, 1.025, 17.769], [4.695, 7.196, 14.151], [9.828, 4.44, 18.108], [2.426, 4.767, 12.678], [7.95, 2.325, 15.633], [1.035, 2.936, 15.335], [1.914, 5.892, 15.98], [8.562, 1.542, 21.028], [6.476, 8.322, 16.972], [1.677, 2.295, 17.5], [4.934, 4.957, 17.298], [0.985, 9.408, 14.155], [3.737, 2.47, 21.093], [5.123, 9.482, 17.243], [6.405, 6.458, 17.484], [4.721, 3.16, 17.184], [0.721, 7.402, 16.375], [8.341, 1.586, 13.861], [5.086, 5.465, 15.455], [8.507, 4.556, 19.778], [7.178, 3.868, 15.037]]}, "run_times": ["melt and quench of 2 cells with the learned potential PET-MAD, 64 runs (180 atoms): 2,666 to 7,675 s each on 4 vCPUs (AMD EPYC, Intel Xeon).", "r²SCAN relaxation, 128 runs (180 atoms): 144 to 955 s each on 16 vCPUs (AMD EPYC, Intel Xeon).", "HSE06 single point, 4 runs (180 atoms): 532 to 933 s each on 16 vCPUs (AMD EPYC)."]}